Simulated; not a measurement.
{"formula": "Co2Sn3S3", "space_group": "R-3", "property": "effective masses", "method": {"name": "r²SCAN without spin–orbit coupling or phonons, as the bare bands' conductivity masses, averaged over each edge's carriers at 300 K", "program": "The DFT code and BoltzTraP2 26.3.1", "known_error": "We have no test on the edges of a gap that may lie between d levels, whose masses depend strongly on the functional."}, "notes": ["A carrier's mass is the harmonic mean over directions.", "The distance to the next band is the least at one k-point, among the states within 0.1 eV of the edge.", "Coordinates of k are in the reciprocal axes of the conventional cell."], "caution": "Some of these results are doubtful; see the notes after them.", "structure": {"cell": {"a": 11.955, "c": 14.602}, "sites": [["Co", "6c", 0, 0, 0.2379], ["Co", "18f", -0.0003, 0.4944, 0.2372], ["Sn", "18f", 0.0106, 0.1714, 0.3399], ["Sn", "18f", 0.0617, 0.6058, 0.6059], ["S", "18f", 0.0114, 0.1744, 0.834], ["S", "18f", 0.0545, 0.6053, 0.1044]], "relaxed_in": "r²SCAN", "starting_structure": "a calculated one from the Alexandria database"}, "values": {"electron_mass_mₑ": 1.8, "electron_masses_by_direction_mₑ": {"in the ab plane": 2.2, "along c": 1.3}, "electron_density_of_states_mass_mₑ": 7.5, "effective_density_of_conduction_states_at_300_K_per_cm3": 5.2e+20, "conduction_bottom_at": "near k = (0.17, 0.03, 0.05)", "distance_to_the_next_conduction_band_eV": 0.0, "hole_mass_mₑ": 0.3, "hole_masses_by_direction_mₑ": {"in the ab plane": 0.32, "along c": 0.26}, "hole_density_of_states_mass_mₑ": 0.27, "effective_density_of_valence_states_at_300_K_per_cm3": 3.6e+18, "valence_top_at": "Γ", "distance_to_the_next_valence_band_eV": 0.42}, "ground_state": {"method": "r²SCAN", "program": "dft", "energy_above_hull_meV_per_atom": 0, "magnetic_order": "none"}, "notes_on_the_results": {"notes": ["HSE06 puts the conduction bottom at zone-boundary point k = (0, 1, 0.5), so the electrons' masses may differ from these.", "The remaining notes are on the crystal's structure and ground state.", "At its size, the gap in r²SCAN is typically 20 to 40% too narrow, by our tests, and can be under half the real one."]}, "run_times": {"this_property": ["r²SCAN single point with band energies, 7 runs (32 atoms, 54 k-points): from 9 s (bands at 20 k-points) to 1.7 min (bands at 320 k-points) on 16 vCPUs (AMD EPYC), summing to 5.2 min.", "BoltzTraP2, band interpolation and Boltzmann transport (32 atoms, 10 bands, 634 irreducible k-points): 16 s on 4 vCPUs (AMD EPYC).", "Together these used 84 vCPU-minutes."]}}